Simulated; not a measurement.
{"formula": "MgZnO2", "space_group": "Pna2_1", "property": "electronic permittivity and Born charges", "method": {"name": "HSE06 perturbation theory, with the ions held, on the structure from r²SCAN", "program": "dft", "known_error": "In our tests of HSE06 on 19 crystals without moments, the electronic permittivity was typically 2% from the measured one, and at worst 35% too low."}, "notes": ["Those differ slightly, which adds to the error of any difference between the runs, and can by itself fail a check.", "The indices and the reflectance, at normal incidence, hold well below the gap and above the vibrations, and the polarisability is by Clausius and Mossotti's relation. A single permittivity is a mean over directions, and the single index and the reflectance follow from the mean electronic permittivity. The principal indices are listed lowest first, and the birefringence is their spread.", "Tensors have x along a and y in the plane of a and b, and a Born tensor is that of the atom at its site's listed position, with a row for each direction of the field. An element's sites are numbered in the structure's order.", "The structure's stability wasn't tested in HSE06.", "The remaining notes are on the crystal's structure and ground state.", "The gap in r²SCAN is typically 20 to 30% too narrow, by our tests."], "caution": "Some of these results are doubtful; see the notes after them.", "structure": {"cell": {"a": 5.644, "b": 6.494, "c": 5.154}, "sites": [["Mg", "4a", 0.0863, 0.1249, 0], ["Zn", "4a", 0.0825, 0.6251, -0.0002], ["O", "4a", 0.083, 0.1232, 0.6164], ["O", "4a", 0.0825, 0.6267, 0.6142]], "relaxed_in": "r²SCAN", "starting_structure": "a calculated one from the Alexandria database"}, "values": {"electronic_permittivity": 3.17, "refractive_index": 1.78, "principal_refractive_indices": [1.774, 1.778, 1.792], "birefringence": 0.018, "reflectance_below_the_gap": 0.079, "electronic_polarisability_Å3_per_formula_unit": 4.74, "electronic_permittivity_tensor": [[3.16, 0, 0], [0, 3.15, 0], [0, 0, 3.21]], "born_charges_e": [{"site": "Mg", "mean": 1.89, "tensor": [[1.84, 0.1, -0.02], [-0.04, 1.9, -0.06], [0.04, 0.07, 1.93]]}, {"site": "Zn", "mean": 2.0, "tensor": [[2.02, -0.11, 0.03], [0.06, 1.95, 0.08], [-0.05, -0.09, 2.04]]}, {"site": "O1", "mean": -1.95, "tensor": [[-2.09, 0.07, 0.05], [0.15, -1.92, 0.08], [0.03, 0.08, -1.84]]}, {"site": "O2", "mean": -1.94, "tensor": [[-1.77, -0.06, -0.05], [-0.15, -1.93, -0.08], [-0.04, -0.08, -2.13]]}]}, "ground_state": {"method": "r²SCAN", "program": "dft", "energy_above_hull_meV_per_atom": 52, "magnetic_order": "none"}, "notes_on_the_results": {"notes": ["The field's k-mesh was a little too coarse. So HSE06's response is corrected by two thirds of the change that r²SCAN shows from that mesh to a converged one, since HSE06's electronic permittivity changed by about that share in our tests. Uncorrected, the mean electronic permittivity is 3.15."]}, "run_times": {"this_property": ["HSE06 single point (16 atoms, 24 k-points): 17 s on 16 vCPUs (AMD EPYC).", "HSE06 DFPT permittivity and Born charges with their ground state (16 atoms, 24 k-points): 7.4 min on 16 vCPUs (AMD EPYC).", "r²SCAN DFPT permittivity and Born charges with their ground state (16 atoms, 24 k-points): 2.0 min on 4 vCPUs (AMD EPYC).", "r²SCAN DFPT permittivity and Born charges with their ground state (16 atoms, 96 k-points, further k-points of its own for the field's response): 23 s on 16 vCPUs (AMD EPYC).", "Together these used 2.3 vCPU-hours."]}}